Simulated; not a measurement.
{"formula": "RaHCl", "space_group": "P4/nmm", "property": "band gap", "method": {"name": "HSE06, without phonons or spin–orbit coupling, but for the values that name the coupling", "program": "dft"}, "notes": ["HSE06's band edges were sought on its k-mesh, at points where the ground state's bands lie at or near their edges, and where its own levels pointed to a narrower gap. So a place that symmetry doesn't fix is usually taken from those bands, and is only rough.", "The change that spin–orbit coupling makes to the gap is from HSE06 made self-consistent with it.", "Coordinates of k are in the reciprocal axes of the conventional cell.", "The remaining notes are on the crystal's structure and ground state.", "Nearly all the compounds of Ra from which the hull is built are copies of like elements' compounds, so a missing competing phase is likelier than usual."], "values": {"band_gap_eV": 4.62, "gap_type": "indirect", "valence_top_at": "near k = (0.28, 0, 0.5)", "conduction_bottom_at": "Z", "least_direct_gap_eV": 4.67, "least_direct_gap_at": "Z", "band_gap_with_spin_orbit_eV": 4.59, "least_direct_gap_with_spin_orbit_eV": 4.66}, "structure": {"origin_choice": 2, "cell": {"a": 4.526, "c": 7.327}, "sites": [["Ra", "2c", 0.25, 0.25, 0.2089], ["H", "2a", 0.75, 0.25, 0], ["Cl", "2c", 0.25, 0.25, 0.6563]], "relaxed_in": "r²SCAN+rVV10", "starting_structure": "a guess, made by putting other elements into another crystal's structure, with its cell estimated from like compounds, by learned potentials and a fit to DFT's volumes"}, "ground_state": {"method": "r²SCAN+rVV10", "program": "dft", "energy_above_hull_meV_per_atom": 0, "band_gap_eV": 3.86, "band_gap_with_spin_orbit_eV": 3.84, "magnetic_order": "none"}, "notes_on_the_results": {"on_the_method": {"known_error": "In our tests on ten ionic halides to which it gave 4 to 6 eV, HSE06 was 1.1 to 2.6 eV narrower than the measured band gap."}}, "run_times": {"this_property": ["HSE06 single point with band energies, 2 runs (6 atoms, 32 k-points, bands at 2 k-points): 8 to 9 s each on 16 vCPUs.", "HSE06+SOC single point with band energies (6 atoms, 32 k-points, bands at 2 k-points): 3.6 min on 32 vCPUs (Intel Xeon).", "Together these used 2.0 vCPU-hours."]}}